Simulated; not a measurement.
{"formula": "Ba6N3Br2Cl", "space_group": "C2/m", "property": "electric field gradients and quadrupole couplings", "method": {"name": "r²SCAN+rVV10", "program": "dft", "known_error": "In our tests on 74 crystals, 83 quadrupole couplings of various elements lay typically 10% from the measured ones, and within 25% four times in five, though small ones can be far off."}, "notes": ["The gradients are for atoms at rest. Vzz is the tensor's principal value of largest size. A coupling is the size of eQVzz/h, for the isotope's tabulated quadrupole moment Q (Stone, IAEA, INDC(NDS)-0833, 2021). A site's number counts its element's sites in the structure's order.", "The remaining notes are on the crystal's structure and ground state.", "The gap in r²SCAN+rVV10 is typically 20 to 30% too narrow, by our tests."], "caution": "Some of these results are doubtful; see the notes after them.", "values": {"sites": {"Ba1": {"Vzz_1e21_V_per_m2": -0.24, "asymmetry": 0.27, "isotope": "137Ba", "quadrupole_coupling_size_MHz": 1.34, "highest_NQR_line_MHz": 0.681}, "Ba2": {"Vzz_1e21_V_per_m2": 2.02, "asymmetry": 0.38, "isotope": "137Ba", "quadrupole_coupling_size_MHz": 11.5, "highest_NQR_line_MHz": 5.89}, "Ba3": {"Vzz_1e21_V_per_m2": 1.7, "asymmetry": 1.0, "isotope": "137Ba", "quadrupole_coupling_size_MHz": 9.7, "highest_NQR_line_MHz": 5.6}, "N1": {"Vzz_1e21_V_per_m2": 0.97, "asymmetry": 0.55, "isotope": "14N", "quadrupole_coupling_size_MHz": 0.479, "highest_NQR_line_MHz": 0.425}, "N2": {"Vzz_1e21_V_per_m2": 0.91, "asymmetry": 0.19, "isotope": "14N", "quadrupole_coupling_size_MHz": 0.45, "highest_NQR_line_MHz": 0.359}, "Br": {"Vzz_1e21_V_per_m2": 3.98, "asymmetry": 0.04, "isotope": "79Br", "quadrupole_coupling_size_MHz": 29.7, "highest_NQR_line_MHz": 14.8}, "Cl": {"Vzz_1e21_V_per_m2": 1.98, "asymmetry": 0.07, "Vzz_axis": "at 45° to its shortest bond (to Ba)", "isotope": "35Cl", "quadrupole_coupling_size_MHz": 3.92, "highest_NQR_line_MHz": 1.96}}}, "structure": {"cell": {"a": 19.56, "b": 4.099, "c": 9.105, "beta": 111.48}, "sites": [["Ba", "4i", 0.1515, 0, 0.1199], ["Ba", "4i", 0.1797, 0, 0.5484], ["Ba", "4i", 0.4866, 0, 0.7806], ["N", "2a", 0, 0, 0], ["N", "4i", 0.3346, 0, 0.6645], ["Br", "4i", 0.333, 0, 0.1654], ["Cl", "2c", 0, 0, 0.5]], "relaxed_in": "r²SCAN+rVV10", "starting_structure": "a calculated one from the Alexandria database"}, "ground_state": {"method": "r²SCAN+rVV10", "program": "dft", "energy_above_hull_meV_per_atom": 3, "magnetic_order": "none"}, "notes_on_the_results": {"notes": ["By Löwdin's projections, Cl's p orbital along the axis of Vzz holds 1.80 electrons, and the two across it 1.84 each on average. These counts move charge from anions to cations, so they compare only between sites with like neighbours, and to about 0.03 electron. In our tests an imbalance of under 0.2 electron followed the gradient poorly.", "Where the asymmetry is near 1, Vzz's sign and axis say little."]}, "run_times": {"this_property": ["r²SCAN+rVV10 single point with electric field gradients (12 atoms, 108 k-points): 7 s on 16 vCPUs (AMD EPYC).", "r²SCAN+rVV10 single point (12 atoms, 108 k-points): 17 s on 16 vCPUs (Intel Xeon).", "Together these used 6.4 vCPU-minutes."]}}